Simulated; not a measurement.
{"series": "C2H2* → 2 CH* on CoAl(110)", "what_changes": "the layer that covers the face", "about": "These values are gathered from the members' own records, and the series may have further members that aren't given here. A pair of members is compared in the methods that have both. The methods disagree on it if two put it in opposite orders, each by more than any stated margin, and it's otherwise too close to tell if one is within that margin. Signs are counted likewise. A percentage is null where the mean size is within the margin. Agreement between methods doesn't show that they're right.", "quantities": [{"quantity": "the top above the free molecule, in eV", "methods_and_checks": ["Plane-wave PAW DFT. rev-vdW-DF2 made the structures and vibrations, from starts that learned potentials proposed, and r²SCAN+rVV10, optB88-vdW and RPBE are single points on those structures. optB88-vdW is close kin to rev-vdW-DF2, so their agreement shows little. RPBE has no dispersion, so it binds large fragments too weakly, to the slab and to each other. A star marks what is adsorbed. Energies are electronic, with no zero-point energy unless they say so. PET-MAD ran with D3 dispersion. A covered cell keeps its whole layer, and no barrier to getting through that is counted. Against 15 barriers of small molecules on Ru, Rh, Ir and NiAl, derived from measurements (three are those of functionals that match molecular beams, one of them RPBE), the mean absolute error was 0.41 eV (46% of the mean size) in rev-vdW-DF2, 0.50 (55%) in r²SCAN+rVV10, 0.35 (39%) in optB88-vdW and 0.16 (18%) in RPBE. On average rev-vdW-DF2 put the 7 from the gas 0.56 eV (77%) too low, the 5 splittings on the surface 0.29 eV (31%) too low and the 3 recombinations 0.28 eV (22%) too high. In rev-vdW-DF2, 29 differences between them of over 0.2 eV (0.87 on average) were 58% off, and 86% had the right sign. So rev-vdW-DF2 missed our pass mark (0.2 eV and 25%, with differences under 50% off and 85% right in sign). RPBE met it. Trends between faces are barely tested. No measured case had a halogen, a precursor or a large ligand, or was on Mo or a silicide. That check is of clean faces. Among spectators only two values were checked, water's binding among O on Ru and CO's barrier to burning among O on Rh (with 0.44 of a layer, against the measured 0.5), and the mean absolute error was 0.18 eV (20% of the mean size) in rev-vdW-DF2, 0.33 (37%) in r²SCAN+rVV10, 0.18 (21%) in optB88-vdW and 0.27 (30%) in RPBE. These are too few for a pass."], "members": [{"member": "none", "rev-vdW-DF2": -1.44, "r²SCAN+rVV10": -1.77, "optB88-vdW": -1.32, "RPBE": -0.68}, {"member": "AlCl*, 4 in the cell, or 4.4 a nm²", "note": "Its own record lists doubts.", "rev-vdW-DF2": -1.31, "r²SCAN+rVV10": -1.71, "optB88-vdW": -1.18, "RPBE": -0.44}, {"member": "CO*, 4 in the cell, or 4.4 a nm²", "note": "Its own record lists doubts.", "rev-vdW-DF2": -1.19, "r²SCAN+rVV10": -1.59, "optB88-vdW": -1.09, "RPBE": -0.28}], "agreement": {"margin": 0.05, "all methods but RPBE": {"on_each_member's_sign": {"agree": 3, "disagree": 0}, "on_each_pair's_order": {"agree": 3, "disagree": 0}}, "all methods": {"on_each_member's_sign": {"agree": 3, "disagree": 0}, "on_each_pair's_order": {"agree": 3, "disagree": 0}}, "r²SCAN+rVV10 against rev-vdW-DF2": {"on_each_member's_sign": {"agree": 3, "disagree": 0}, "on_each_pair's_order": {"agree": 3, "disagree": 0}, "mean_difference": -0.377, "mean_absolute_difference_as_percent_of_the_mean_size": 28.7, "mean_absolute_difference_in_changes_between_members_as_percent_of_their_mean_size": 28.0}, "optB88-vdW against rev-vdW-DF2": {"on_each_member's_sign": {"agree": 3, "disagree": 0}, "on_each_pair's_order": {"agree": 3, "disagree": 0}, "mean_difference": 0.117, "mean_absolute_difference_as_percent_of_the_mean_size": 8.9, "mean_absolute_difference_in_changes_between_members_as_percent_of_their_mean_size": 12.0}, "RPBE against rev-vdW-DF2": {"on_each_member's_sign": {"agree": 3, "disagree": 0}, "on_each_pair's_order": {"agree": 3, "disagree": 0}, "mean_difference": 0.847, "mean_absolute_difference_as_percent_of_the_mean_size": 64.5, "mean_absolute_difference_in_changes_between_members_as_percent_of_their_mean_size": 60.0}}}]}